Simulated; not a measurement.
{"step": "Al(N(CH3)2)3* → Al(N(CH3)2)2* + N(CH3)2*", "covered_by": "Me-amd*, 3 in the cell, or 1.9 a nm²", "abbreviations": {"Me-amd": "N,N'-dimethylacetamidinate, C4H9N2"}, "face": "RuAl(100)", "about": "Part of a network of reactions for the thermal atomic layer deposition of RuAl on itself. The slab was cut from the crystal at rev-vdW-DF2's lattice (a = 2.993 Å), and is 8.8 Å thick, with its lowest 57% of atoms held and Al outermost. In rev-vdW-DF2 it had the lowest surface energy of 8 endings of 5 low-index faces that aren't polar, each in its smallest cell, at chemical potentials midway between those of the film's equilibria with its two neighbouring solids. In rev-vdW-DF2's tests of this slab with Cl, CO and an adatom, a finer k-mesh than the energies' moved an energy of adsorption by up to 0.02 eV (0.9%), a wider cell (where the site was the same) by 0.02 eV (0.9%), and more held layers by 0.02 eV (1.2%), where the percentages are of those energies' mean size.", "method": "Plane-wave PAW DFT in our DFT code. rev-vdW-DF2 made the structures and vibrations, from starts that learned potentials proposed, and r²SCAN+rVV10, optB88-vdW and RPBE are single points on those structures. optB88-vdW is close kin to rev-vdW-DF2, so their agreement shows little. RPBE has no dispersion, so it binds large fragments too weakly, to the slab and to each other. A star marks what is adsorbed. Energies are electronic, with no zero-point energy unless they say so. PET-MAD ran with D3 dispersion. The slab is Al72Ru54, with its lowest 72 atoms held, in a cell of 1.61 nm² by 27.5 Å, with a dipole correction. Its k-mesh is 2×2 shifted for structures and 3×3 for energies, which are extrapolated from a Gaussian smearing of 0.2 eV. Each energy had a search for lower electronic states. rev-vdW-DF2's also tested for a magnet, and the other methods have spin only where it found one. In a bond or a structure the slab's atoms are marked (s) and the layer's (l), and z is from the slab's highest atom under the layer alone. Atoms count as bonded within 1.22 times the sum of their covalent radii plus 0.1 Å, and hollows of different stacking aren't told apart. Wavenumbers are with the slab held still, so by the reduced mass the stretch of a bond to one of its atoms is too low, by up to about half where that atom is much the lighter. The layer is held still too, so the stretch of a heavy atom's bond to one of its light atoms can be several times too low. The layer's copies are spectators, and whatever the equation names is added to them. Every structure has that same count, which stay whole on the slab but are arranged anew, and its energy is taken against the layer alone, as its own search arranged it, which needn't be the lowest way. What is added can squeeze the spectators into the rest of a small cell, which can cost more than on a wide face at this coverage. Only a metal atom that is added, bare or in a complex, may bond to spectators, and not if one of its ligands is their like. Any other bond to one counts as another species, and so as another step. Whether such a layer would form, or last at a process's temperature, isn't tested here. Each reactant and product is at its lowest found, in a cell of its own with the whole layer. But Al(N(CH3)2)3* was sought by landing the free molecule, so a lower form may lie behind a barrier. A path may pass through such a form, and the values still count from the given one.", "the_layer_alone_in_rev-vdW-DF2": {"copies_by_their_bonds": {"N to 1 Al (×2)": 3}}, "search": "The learned potential PET-MAD began 18 scans and 40 guesses with the bonds half made, tried tops in 80 further arrangements of the spectators, and refined the lowest. DFT tried 2 of its lowest paths, and a lower one may exist. Moves between sites, of the spectators too, are taken to be faster than the step.", "known_errors": ["Against 15 barriers of small molecules on Ru, Rh, Ir and NiAl, derived from measurements (three are those of functionals that match molecular beams, one of them RPBE), the mean absolute error was 0.41 eV (46% of the mean size) in rev-vdW-DF2, 0.50 (55%) in r²SCAN+rVV10, 0.35 (39%) in optB88-vdW and 0.16 (18%) in RPBE. On average rev-vdW-DF2 put the 7 from the gas 0.56 eV (77%) too low, the 5 splittings on the surface 0.29 eV (31%) too low and the 3 recombinations 0.28 eV (22%) too high. In rev-vdW-DF2, 29 differences between them of over 0.2 eV (0.87 on average) were 58% off, and 86% had the right sign. So rev-vdW-DF2 missed our pass mark (0.2 eV and 25%, with differences under 50% off and 85% right in sign). RPBE met it. Trends between faces are barely tested. No measured case had a halogen, a precursor or a large ligand, or was on Mo or a silicide.", "In all 26 whole reactions that were checked against tabulated enthalpies (of metal halides, carbonyls and RuO₄), all four methods put the way from the gaseous precursor to the film too far uphill, by a mean 1.6 to 1.9 eV a molecule (47% to 57% of the mean size). Their spread doesn't show this error, and how it's shared among the steps is unknown.", "That check is of clean faces. Among spectators only two values were checked, water's binding among O on Ru and CO's barrier to burning among O on Rh (with 0.44 of a layer, against the measured 0.5), and the mean absolute error was 0.18 eV (20% of the mean size) in rev-vdW-DF2, 0.33 (37%) in r²SCAN+rVV10, 0.18 (21%) in optB88-vdW and 0.27 (30%) in RPBE. These are too few for a pass.", "A lower arrangement may exist. A fragment that is no step's reactant has seldom had such a start.", "Of 161 random states and tops on covered faces, a search twice as long from another seed found one lower by over 0.1 eV for 29 (18%), by 1.12 eV at most, and only a higher one for 25. It found one for 1 of the 2 that had none.", "In 14 random cases with no spin in the narrower cells, VASP's r²SCAN+rVV10 gave the saddles' heights over their two ends within 0.008 eV of this program's on average (1.0% of their mean size), and 0.04 eV at worst."], "outcome": "The top is a saddle that was converged on DFT's forces, with a negative curvature along its mode. DFT relaxations from its two sides gave the structures before and after it. Those could stop at 0.05 eV/Å, so either may be a shelf and no true minimum.", "top_above_the_reactants_eV": {"covered": {"rev-vdW-DF2": 0.84, "r²SCAN+rVV10": 0.99, "optB88-vdW": 0.81, "RPBE": 0.75, "range": "0.24 eV, 28% of their mean size (0.18 eV without RPBE)"}, "clean": {"rev-vdW-DF2": 0.8, "r²SCAN+rVV10": 0.93, "optB88-vdW": 0.78, "RPBE": 0.64}}, "top_above_the_free_molecule_eV": {"covered": {"rev-vdW-DF2": -1.8, "r²SCAN+rVV10": -1.83, "optB88-vdW": -2.04, "RPBE": 0.9, "range": "2.94 eV, 179% of their mean size (0.24 eV without RPBE)", "signs": "differ, but only by RPBE's"}, "clean": {"rev-vdW-DF2": -2.16, "r²SCAN+rVV10": -2.19, "optB88-vdW": -2.27, "RPBE": -0.51}}, "rise_of_the_top_from_the_clean_face_eV": {"rev-vdW-DF2": 0.37, "r²SCAN+rVV10": 0.35, "optB88-vdW": 0.23, "RPBE": 1.41, "range": "1.18 eV, 200% of their mean size (0.14 eV without RPBE)", "signs": "agree"}, "entrance": "PET-MAD pressed the molecule through the layer onto the slab and lifted it off in several ways, and DFT relaxed only the highest point of the lowest one or two, with the height of its centre held and springs that keep its bonds from stretching far, which can raise it. A point whose layer then moved by over 0.8 Å is passed over, so the easiest way in may be lower. It lay 6.4 Å from the slab, and at -0.20 eV against the free molecule in rev-vdW-DF2. So no clear barrier over the gas was seen, but the potential may hide one further in. The layer moved by up to 0.4 Å in that relaxation, so a point further in may lie higher.", "rates": {"about": "By transition-state theory, at kT/h over the highest in free energy of the top and the two sides, with no tunnelling, diffusion or count of equivalent paths. Where two fragments meet, a constant is per site, and is to be multiplied by both coverages. The adsorbate's atoms vibrate harmonically on a rigid slab, with imaginary modes and those under 50 cm⁻¹ raised to that, which understates the entropy of what is loosely bound. They leave out the layer's own vibrations and the entropy of its arrangements. The products apart have no energy here, so no rise to them is counted.", "°C": [200, 300, 400], "forward": {"rev-vdW-DF2_zero_point_change_to_the_top_eV": -0.04, "rev-vdW-DF2_prefactor_over_the_top_at_300_°C_per_s": "1.1e+13", "log10_rate_constant_per_s": {"rev-vdW-DF2": [4.5, 6.0, 7.1], "r²SCAN+rVV10": [2.9, 4.7, 6.0], "optB88-vdW": [4.8, 6.3, 7.3], "RPBE": [5.5, 6.8, 7.8], "range": [2.6, 2.1, 1.8], "range_without_RPBE": [1.9, 1.6, 1.3]}}, "from_the_gas": {"about": "Of an ideal gas that is trapped at every collision, and then either leaves or takes this step, on 15 sites a nm². It assumes a free way to where the path begins, which may be a ready hole in the layer, so the real chance may be orders of magnitude lower.", "collisions_per_site_and_s_at_10_Pa": [6400.0, 5800.0, 5400.0], "log10_chance_per_collision_if_the_way_in_is_free": {"rev-vdW-DF2": [0.0, 0.0, 0.0], "r²SCAN+rVV10": [0.0, 0.0, 0.0], "optB88-vdW": [0.0, 0.0, 0.0], "RPBE": [-17.1, -15.3, -14.1], "range": [17.1, 15.3, 14.1], "range_without_RPBE": [0.0, 0.0, 0.0]}}}, "in_rev-vdW-DF2": {"apart": {"Al(N(CH3)2)3*": "Al to 4 Al and 1 Ru; N to 1 Al (×2)"}, "along_the_path": {"before": {"eV_against_the_top_on_the_structures_mesh": -0.74, "parting_Al1–N15_Å": 2.02, "bonded": "Al to 4 Al and 1 Ru; N to 1 Al (×2)"}, "top": {"eV_against_the_top_on_the_structures_mesh": 0.0, "parting_Al1–N15_Å": 3.3, "bonded": "Al to 4 Al and 1 Ru; N to 1 Al (×2)"}, "after": {"eV_against_the_top_on_the_structures_mesh": -0.24, "parting_Al1–N15_Å": 3.85, "bonded": "Al to 4 Al and 1 Ru; N to 1 Al; N to 2 Al"}}, "at_the_top": {"bonds_to_the_slab_Å": {"Al1–Ru(s)": [2.44], "Al1–Al(s)": [2.69, 2.74, 2.95, 3.01], "N6–Al(s)": [2.07], "N15–Al(s)": [1.95]}, "own_bonds_Å": {"Al1–N6": 1.96, "C2–N6": 1.47, "N6–C7": 1.47, "C11–N15": 1.45, "N15–C16": 1.45, "Al1–N24": 1.83, "C20–N24": 1.45, "N24–C25": 1.44}, "bader_charge_e": -0.57, "bader_charges_e": {"Al1": 2.01, "C2": 0.29, "N6": -1.47, "C7": 0.3, "C11": 0.34, "N15": -1.35, "C16": 0.34, "C20": 0.36, "N24": -1.37, "C25": 0.35}, "work_function_eV": {"the_layer_alone": 2.26, "with_it": 2.33}, "wavenumbers_cm-1": "115i 84 90 94 109 115 150 150 157 159 183 202 211 219 227 233 241 256 259 270 278 285 308 336 375 395 456 476 520 612 901 934 972 1029 1035 1050 1067 1077 1081 1102 1111 1125 1140 1142 1156 1204 1210 1239 1368 1377 1383 1386 1387 1393 1404 1413 1414 1416 1422 1426 1434 1440 1443 1447 1452 1460 2808 2817 2819 2829 2833 2842 2844 2850 2853 2900 2903 2914 2926 2947 2971 2978 3021 3064", "to_the_nearest_spectators_Å": ["H13–H(l) 2.13", "H8–N(l) 2.40", "Al1–H(l) 3.19"], "structure_Å": "Al1 0.00 0.00 1.60; C2 -1.15 -2.53 2.71; H3 -1.09 -3.63 2.56; H4 -1.24 -2.35 3.79; H5 -2.07 -2.17 2.21; N6 0.04 -1.88 2.13; C7 1.21 -2.18 2.96; H8 1.24 -3.25 3.21; H9 1.21 -1.61 3.91; H10 2.13 -1.93 2.41; C11 4.13 -0.04 2.67; H12 3.66 -0.50 3.57; H13 4.54 -0.86 2.06; H14 4.99 0.56 3.03; N15 3.20 0.75 1.90; C16 2.70 1.84 2.72; H17 3.54 2.46 3.11; H18 2.05 2.51 2.14; H19 2.13 1.48 3.61; C20 -0.63 0.42 4.45; H21 -1.62 0.69 4.87; H22 0.13 0.84 5.15; H23 -0.54 -0.67 4.48; N24 -0.46 0.94 3.11; C25 -0.59 2.37 3.14; H26 -1.58 2.70 3.52; H27 -0.48 2.82 2.13; H28 0.18 2.84 3.79; Ru(s) 0.25 0.11 -0.83; Al(s) 0.22 2.41 -0.19; Al(s) 2.56 0.20 0.14; Al(s) -2.08 0.13 -0.18; Al(s) 0.24 -2.22 0.10; H(l) 6.18 -2.21 1.97; N(l) 2.57 -4.75 1.88; H(l) -2.98 0.93 2.26"}}, "notes": ["In RPBE the reactant lies above the free molecule at this structure, so barriers and rates from that state mean little there."], "run_times": ["a search for a fragment's layers with the learned potential PET-MAD (246 atoms): 6,100 s on 16 vCPUs (AMD EPYC).", "anneals by molecular dynamics, and relaxations with a learned potential, and not DFT (171 atoms): 100 s on one shared H100.", "relaxations with a learned potential, and not DFT (171 atoms): 1 s on one shared H100.", "rev-vdW-DF2 relaxation of a slab in our DFT code, 5 runs (171 atoms): 250 to 1,145 s each on 16 vCPUs (AMD EPYC, Intel Xeon).", "rev-vdW-DF2 single point on a slab in our DFT code, with a search for lower electronic states, 4 runs (171 to 199 atoms): 52 to 496 s each on 16 vCPUs (AMD EPYC, Intel Xeon).", "a search for a fragment's poses with the learned potential PET-MAD (154 atoms): 1,726 s on 16 vCPUs (AMD EPYC).", "a search for a step's saddles with the learned potential PET-MAD, 2 runs (154 to 199 atoms): 1,851 to 3,832 s each on 16 vCPUs (AMD EPYC, Intel Xeon).", "a search for a fragment's poses among spectators with the learned potential PET-MAD (199 atoms): 3,465 s on 16 vCPUs (Intel Xeon).", "rev-vdW-DF2 search for a saddle and its ends in our DFT code, with the learned potential PET-MAD choosing the steps (199 atoms): 1,154 s on 16 vCPUs (AMD EPYC).", "r²SCAN+rVV10 single point on a slab in our DFT code, with a search for lower electronic states, 2 runs (171 to 199 atoms): 241 to 260 s each on 16 vCPUs (AMD EPYC).", "optB88-vdW single point on a slab in our DFT code, with a search for lower electronic states, 2 runs (171 to 199 atoms): 87 to 99 s each on 16 vCPUs (AMD EPYC).", "RPBE single point on a slab in our DFT code, with a search for lower electronic states, 2 runs (171 to 199 atoms): 71 to 141 s each on 16 vCPUs (AMD EPYC, Intel Xeon).", "rev-vdW-DF2 force constants of an adsorbate by finite differences in our DFT code, 5 runs (199 atoms): 1,091 to 2,239 s each on 16 vCPUs (AMD EPYC, Intel Xeon)."]}